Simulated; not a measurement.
{"title": "Selective deposition: MoCl₅ [molybdenum pentachloride] on a layer of the inhibitor BuCN [pentanenitrile] on bare W(110)", "layer": {"each_molecule_binds_by": "BuCN → C₅H₈N* + ½ H₂", "molecules_in_the_full_cell": 4, "molecules_per_nm2": 2.7, "note": "The layer is taken as given here, whether or not it would form and last at a process's temperature."}, "notation": "A star marks what is bound to the surface, and an inhibitor's group is written as its formula in square brackets.", "series": [{"series": "Selective deposition: MoCl₅ [molybdenum pentachloride] on a layer of BuCN [pentanenitrile] on each surface", "what_changes": "the surface"}, {"series": "Selective deposition: each precursor on a layer of BuCN [pentanenitrile] on bare W(110)", "what_changes": "the precursor"}, {"series": "Selective deposition: MoCl₅ [molybdenum pentachloride] on a layer of each inhibitor on bare W(110)", "what_changes": "the inhibitor"}], "method": {"slab": "The slab was cut from the bulk crystal, with 4 atomic layers. The lowest 2 are held at the bulk's places. Its pattern was then repeated in a wider cell. Learned potentials proposed the layer's packing. For this record DFT relaxed all but the 42 held atoms of the slab's 140 (W₈₄C₂₀H₃₂N₄), in a periodic cell of 12.94 by 12.94 Å at 118° (1.48 nm²) that is 27.5 Å high. Those atoms and that height are the full layer's.", "dft": "Plane-wave PAW DFT, with a cutoff of 510 eV (around which the plane waves fade out), a 2×2 mesh of k-points shifted from Γ by 0.5 and 0.5 of a step, Gaussian smearing of 0.2 eV and a dipole correction. Each gas is one molecule in a box, at the same cutoff. Structures were converged on r²SCAN+rVV10's own forces, to 0.05 eV/Å, or at worst 0.1, unless a doubt says otherwise, by our optimiser, in which a learned potential only chooses the next point. Each energy is then a single point with a search for lower electronic states, magnetic ones included. The values in optB88-vdW and rev-vdW-DF2 are such single points on r²SCAN+rVV10's structures, and not those methods' own minima or saddles.", "search": "The structures were proposed by the potential PET-MAD (PET-MAD-S 1.6, learned from r²SCAN without spin), with D3(BJ) added. For binding, the whole precursor was dropped on the layer from up to 32 starts, and the lowest were briefly annealed with the layer. A reaction's own start counts as bound too, unless the potential's way in to it has a hump that would hinder it. A lower start behind such a hump is noted, or listed as a reaction if it binds by over 1.8 eV. Each search's energies count from the lowest, in DFT, of a few forms of the layer alone, among them any lower one that it had itself made. These reactions were searched, unless a note says otherwise: the sort that is fastest on the clean face and up to two others, at the roomiest places that the layer leaves, and the likeliest of a few sorts of attack on the inhibitor. For each, the precursor was lowered into the layer from up to 32 starts, held with its bonds half made, and annealed. The lowest structures were climbed to saddles, or scanned along those bonds. Where the top was low, the precursor was also drawn back out by stages, to look for a higher point on its way in. DFT then converged the best path's top and its products, but didn't follow the path between them. A saddle has a negative curvature in DFT along the reacting bonds, and may have soft unstable motions besides. Where none was reached, the top is a structure that springs held, without the springs' energy, which can lie above or below the true saddle. Where the way in has a top too, the values are for the one whose free energy at 500 K is estimated to be higher, and each rate takes whichever is higher by its own method and temperature. A second learned potential also annealed some of the best structures, and its structure is used where DFT found that clearly lower. A lower pose or path, or another reaction altogether, may exist.", "warnings": "The optimiser's points go through the program's interface for dynamics, which can warn of a trajectory's energy whenever the search jumps to an unrelated structure. A real change of electronic state at a given structure shows against its single point, and is then listed as a doubt.", "states": "All of these are r²SCAN+rVV10's, unless a key names another method. An atom's number is its place in the cell, and a bonded neighbour is any atom within about 1.3 times the sum of the covalent radii, which at a saddle can be a mere contact. Energies count from the surface before the step, with any arriving gas far away. Atoms' moments are Hirshfeld's. The dipole is the whole cell's, and is positive where its positive end is on top. The room above a site is the mean distance to the inhibitors' nearest heavy atom from points 1.5, 3 and 4.5 Å above it, each counted up to 6 Å. Positions are those of the precursor and the atoms that hold it, with the vacuum along +z.", "rates": "Rates are by transition-state theory, from each named method's energies on r²SCAN+rVV10's structures, with a value for each temperature. The spread is the range of the methods' logarithms. rev-vdW-DF2 and optB88-vdW are close kin, so their agreement shows little. Gases are ideal, with their translation, rigid rotation, symmetry number and spin. Vibrations from the clean face are r²SCAN+rVV10's harmonic ones for the same sort of state without the inhibitor, so they leave out any entropy that crowding takes. Estimated vibrations come from a rule of ours, which turns a gas's rigid motions into soft vibrations and is fitted to calculated ones, so their prefactors are only typical ones. On 919 calculated states, most of them outside that fit, it misses the free energy's thermal part by 12% on average (about 13-fold in a rate at 280 °C), and by far more with bulky ligands, so it's shifted to match a like calculated state where there is one. Every site is taken to cover 0.2 nm², to match the calculated one, to ignore its neighbours and to trap each molecule that strikes it while it's empty. Desorption follows from that by detailed balance. “At once” marks a constant over kT/h, about 10¹³ s⁻¹, where this theory fails and no spread is given. A reaction's rate is how fast an unreacted site is converted for good, if that were its only reaction. A product can fall back until its by-product leaves, or until a further step uses it up, which is assumed to take a second. Only the time that a site spends unreacted is counted, so a rate can exceed that step's. A reaction with no barrier, whose product lies below the bound molecule, is taken straight from the gas, with no wait as that molecule, so its rate is an upper limit. The rate includes the wait for a molecule, so it can't exceed the collisions, and methods that all reach that limit may still differ on the barrier. Tunnelling, other conformers and a weakly bound molecule's free gliding are left out, so the spread isn't the whole error. These are single steps on an ideal face, and not rates of growth."}, "known_errors": ["This method's transition states missed our check against measurements: r²SCAN+rVV10 put 18 of 19, mostly of small molecules on silicon and metals, lower against the gas than experiments do, and was off by 0.38 eV on average (76% of their mean size, or 3.7 decades in a rate at 250 °C), and rev-vdW-DF2 by 0.30 eV (59%). A second check judged r²SCAN+rVV10's mean errors by pass marks that we fixed beforehand. Its measurements are mostly of small molecules, and its desorptions mostly of weakly bound ones, near 200 K. The 55 free-energy barriers to desorption from metals were 22% off, mostly too high, which passes, but is no better than guessing one value for all (rev-vdW-DF2 was 30% off, mostly too low, and misses). Without Au and Ag r²SCAN+rVV10's error is 32%, which would miss. The 31 on bare oxides and graphite were 18% off, which passes (rev-vdW-DF2 was 29% off, and misses). The 20 prefactors of desorption were 1.5 decades off, mostly too high, which only just passes, but is no better than guessing one value for all. The 16 free-energy barriers to a first reaction on metals were 26% off, mostly too low, which misses (rev-vdW-DF2 was 26% off, mostly too low, and misses). The 14 free-energy barriers to a layer's decomposition on metals were 51% off, mostly too high, which misses, and is no better than guessing one value for all (rev-vdW-DF2 was 50% off, and misses). The worst was four times too high, in a perfect layer that left its fragments no free site, and 3 more layers gave no value. The 10 chances that a precursor reacts at a collision were 4.2 decades off, too high in 8, which misses, and is no better than guessing one value for all (rev-vdW-DF2 was 4.0 decades off, too high in 8, and misses). About half of those references are our estimates from the dose that saturates a face, whereas the calculation is for its best site. The 12 chances that H₂ or CH₄ reacts at a collision with a metal were 1.6 decades off, too high in 12, which passes (rev-vdW-DF2 was 1.0 decades off, too high in 10, and passes). The 43 full layers' densities were 27% off, which misses. On metals the outcome was right for 42 of 43 molecules that react on heating, and 18 of 27 that leave whole, which misses. Another 5 of its slowest cases hadn't ended. No rate was checked for a precursor of Mo, Ru or Hf, on a native oxide, or for any precursor on a layer.", "The layer is one packing in a small periodic cell, on an ideal slab, and a missing molecule repeats in every cell. A real layer has a range of gaps, and boundaries and dirt, and can spread aside to make room. A co-reactant can also change it, as by hydrolysing a silane's remaining ligands. So these numbers don't say whether a real film grows. No barrier in a layer has been checked against a measurement.", "Forty cases on layers were searched again, from another seed and with twice the effort. In r²SCAN+rVV10, 76 bound states moved by 0.06 eV on average (5% of the binding), and three were lower by 0.2 to 0.9 eV. 126 reactions' tops moved by 0.15 eV (13% of their mean distance from the gas's level): 12 were lower by 0.2 to 1.3 eV, and 14 higher by 0.2 to 1.0. So the fastest rate at 250 °C moved over a hundredfold on 17 of 75 faces. Both searches share their potentials and their rules for sites, and can miss the same path.", "Outside the rates, energies are electronic ones, extrapolated to no smearing, with no zero-point, thermal or entropy terms and no spin–orbit coupling. They hold for this slab and coverage, and the slab's size wasn't varied for this case.", "These are calculated steps on ideal slabs, and no forecast of whether or where a film grows, even where the methods agree. A rule that we built on such steps called 22 of 50 published cases of selective deposition rightly (44%), where always saying “no selectivity” gets 25."], "on_the_full_layer": {"the_layer_alone": {"room_above_the_roomiest_site_Å": 2.5, "work_function_eV": 3.4, "dipole_e_Å": 1.35}, "binding": {"value": {"quantity": "adsorption energy of the whole precursor, which is negative where it binds", "eV": {"r²SCAN+rVV10": -2.1, "optB88-vdW": -1.75, "rev-vdW-DF2": -1.54}, "agreement": "The slab's 3 methods with dispersion agree on the sign, and span 0.56 eV, or 27% of r²SCAN+rVV10's value."}, "held_by": "bonding of its Cl to the face's W", "shortest_distances_Å": {"its Cl to the face's W": 2.79}, "height_of_its_Mo_above_the_undisturbed_layer's_highest_heavy_atom_Å": 1.8, "bader_charge_of_the_bound_molecule_e": -0.98}, "reactions": [{"sort": "scission of its Mo–Cl bond", "equation": "MoCl₅ → MoCl₄* + Cl*", "outcome": "DFT converged a saddle.", "doubts": ["Some of these results are doubtful; see the notes after them."], "values": [{"quantity": "energy of the saddle, from the layer and the gas apart", "eV": {"r²SCAN+rVV10": -1.83, "optB88-vdW": -1.29, "rev-vdW-DF2": -1.4}, "agreement": "The slab's 3 methods with dispersion agree on the sign, and span 0.54 eV, or 30% of r²SCAN+rVV10's value."}, {"quantity": "barrier, from the bound precursor to the saddle", "eV": {"r²SCAN+rVV10": 0.27, "optB88-vdW": 0.46, "rev-vdW-DF2": 0.14}, "agreement": "The slab's 3 methods with dispersion span 0.32 eV, or 119% of r²SCAN+rVV10's value."}, {"quantity": "that top less the same reaction's on the clean face, each from its own reactants apart, in its own cell and at its own best site, which needn't be the same one", "eV": {"r²SCAN+rVV10": 4.93, "optB88-vdW": 4.71, "rev-vdW-DF2": 4.73}, "agreement": "The slab's 3 methods with dispersion agree on the sign, and span 0.22 eV, or 4% of r²SCAN+rVV10's value."}, {"quantity": "reaction energy with all the products on the surface, from the layer and the gas apart", "eV": {"r²SCAN+rVV10": -2.04, "optB88-vdW": -1.66, "rev-vdW-DF2": -1.81}, "agreement": "The slab's 3 methods with dispersion agree on the sign, and span 0.38 eV, or 19% of r²SCAN+rVV10's value."}], "states": [{"state": "the reaction's top", "energy_eV": -1.83, "lengths_Å": {"Mo141–Cl144": 3.1, "Mo141–W75": 2.97, "Cl144–W71": 2.58}, "height_of_its_Mo_above_the_undisturbed_layer's_highest_heavy_atom_Å": -0.5, "bonded_neighbours_Å": {"W71": "N132 2.11, Cl144 2.58, 10 W at 2.71 to 3.18, Mo141 3.14", "W75": "N132 2.14, C131 2.26, 10 W at 2.69 to 3.29, Cl143 2.89, Mo141 2.97", "Mo141": "N132 2.07, Cl142 2.39, Cl146 2.40, Cl145 2.42, Cl143 2.54, W75 2.97, W71 3.14, W70 3.21", "Cl144": "W66 2.55, W71 2.58"}, "bader_charges_e": {"W71": 0.45, "W75": 0.41, "Mo141": 1.48, "Cl144": -0.63}, "moments_muB": {"cell": 1.27, "W71": -0.05, "W75": -0.04, "Mo141": 1.2, "Cl144": 0.0}, "work_function_eV": 4.49, "dipole_e_Å": 0.46}, {"state": "the products on the surface", "energy_eV": -2.04, "lengths_Å": {"Mo141–Cl144": 3.58, "Mo141–W75": 2.74, "Cl144–W71": 2.53}, "height_of_its_Mo_above_the_undisturbed_layer's_highest_heavy_atom_Å": -0.7, "bonded_neighbours_Å": {"W71": "N132 2.11, Cl144 2.53, 10 W at 2.71 to 3.19, Mo141 3.21", "W75": "N132 2.13, C131 2.28, 10 W at 2.69 to 3.17, Mo141 2.74", "Mo141": "N132 2.08, Cl146 2.40, Cl142 2.41, Cl145 2.43, Cl143 2.51, W75 2.74, W70 2.92, W71 3.21", "Cl144": "W66 2.41, W71 2.53"}, "bader_charges_e": {"W71": 0.48, "W75": 0.41, "Mo141": 1.35, "Cl144": -0.6}, "work_function_eV": 4.49, "dipole_e_Å": 0.46}], "notes_on_the_results": {"doubts": ["Its saddle wasn't followed down to the reactants and the products.", "The search moved inhibitors by up to 2.0 Å across the face, and the energies include that. No barrier to those moves was calculated, so the layer may block more than this shows."]}}, {"sort": "the reaction of a pose as DFT relaxed it", "equation": "MoCl₅ → its products* (Mo–Cl parted)", "outcome": "A pose that the learned potential had reached from the gas, with springs keeping the precursor whole, reacted as DFT relaxed it. No barrier before that pose was searched for.", "values": [{"quantity": "reaction energy with all the products on the surface, from the layer and the gas apart", "eV": {"r²SCAN+rVV10": -2.29, "optB88-vdW": -1.92, "rev-vdW-DF2": -1.71}, "agreement": "The slab's 3 methods with dispersion agree on the sign, and span 0.58 eV, or 25% of r²SCAN+rVV10's value."}], "states": [{"state": "the products on the surface", "energy_eV": -2.29, "height_of_its_Mo_above_the_undisturbed_layer's_highest_heavy_atom_Å": 2.2, "bonded_neighbours_Å": {"Mo141": "Cl143 2.26, Cl142 2.27, Cl146 2.27, Cl144 2.28, Cl145 2.79"}, "bader_charges_e": {"Mo141": 1.84}, "moments_muB": {"cell": 2.07, "Mo141": 1.66}, "work_function_eV": 4.77, "dipole_e_Å": 0.23}], "positions_Å": {"the products on the surface": "W73 7.56 3.32 12.73; Mo141 7.45 3.22 18.03; Cl142 9.66 2.71 17.99; Cl143 5.99 1.50 18.08; Cl144 7.43 3.50 20.29; Cl145 7.36 2.78 15.27; Cl146 6.64 5.31 17.65"}}], "not_searched": ["No further reaction was searched, since in the learned potential the precursor reacts freely with the face itself."], "rates": {"celsius": [250, 400, 550], "gas_pressure_Pa": 10, "log10_collisions_with_a_site_per_second": [4.1, 4.1, 4.0], "the_whole_molecule": {"vibrations": "estimated", "entropy_of_adsorption_J_per_mol_K_at_400_C_and_1_bar": -207, "desorption": {"log10_prefactor_per_second_at_400_C": 18.7, "arrhenius_activation_energy_eV_at_400_C": {"r²SCAN+rVV10": 2.02, "rev-vdW-DF2": 1.46, "optB88-vdW": 1.67}, "log10_rate_constant_per_second": {"r²SCAN+rVV10": [-0.8, 3.6, 6.3], "rev-vdW-DF2": [4.6, 7.7, 9.7], "optB88-vdW": [2.6, 6.2, 8.4], "spread": [5.4, 4.1, 3.4]}}, "log10_share_of_sites_taken_if_it_did_not_react": {"r²SCAN+rVV10": [0.0, -0.1, -2.3], "rev-vdW-DF2": [-0.6, -3.6, -5.7], "optB88-vdW": [0.0, -2.1, -4.4], "spread": [0.6, 3.5, 3.4]}}, "reactions": [{"equation": "MoCl₅ → MoCl₄* + Cl*", "note": "By r²SCAN+rVV10 at 250 °C its product mostly falls back, so its rate rests on the assumed further step, and would be higher if that is quicker.", "vibrations": "from the clean face and estimated", "over_its_transition_state_from_the_bound_molecule": {"log10_prefactor_per_second_at_400_C": 13.2, "log10_rate_constant_per_second": {"r²SCAN+rVV10": [10.1, 10.7, 11.2], "rev-vdW-DF2": [11.3, 11.7, 12.0], "optB88-vdW": [8.2, 9.3, 10.0], "spread": [3.1, 2.4, 2.0]}}, "log10_rate_per_site_per_second_if_it_were_the_only_reaction": {"r²SCAN+rVV10": [-0.1, 0.0, -2.0], "rev-vdW-DF2": [2.4, -1.1, -3.4], "optB88-vdW": [-0.5, -2.3, -4.3], "spread": [2.9, 2.3, 2.3]}}, {"equation": "MoCl₅ → its products* (Mo–Cl parted)", "note": "No barrier was found on the path to its product. By r²SCAN+rVV10 at 400 °C its product mostly falls back, so its rate rests on the assumed further step, and would be higher if that is quicker.", "vibrations": "estimated", "log10_rate_of_first_reaching_its_product_per_site_per_second": {"r²SCAN+rVV10": [4.1, 4.1, 4.0], "rev-vdW-DF2": [4.1, 4.1, 4.0], "optB88-vdW": [4.1, 4.1, 4.0], "spread": [0.0, 0.0, 0.0]}, "log10_rate_per_site_per_second_if_it_were_the_only_reaction": {"r²SCAN+rVV10": [4.1, 2.5, -0.4], "rev-vdW-DF2": [1.6, -1.8, -4.0], "optB88-vdW": [3.5, -0.3, -2.7], "spread": [2.5, 4.3, 3.6]}}]}}, "on_the_layer_with_one_molecule_missing": {"the_layer_alone": {"room_above_the_roomiest_site_Å": 4.3, "work_function_eV": 3.47, "dipole_e_Å": 1.3}, "binding": {"value": {"quantity": "adsorption energy of the whole precursor, which is negative where it binds", "eV": {"r²SCAN+rVV10": -4.79, "optB88-vdW": -4.27, "rev-vdW-DF2": -4.36}, "agreement": "The slab's 3 methods with dispersion agree on the sign, and span 0.52 eV, or 11% of r²SCAN+rVV10's value."}, "held_by": "bonding of its Mo to the face's W and bonding of its Cl to the face's W", "shortest_distances_Å": {"its Mo to the face's W": 2.64}, "height_of_its_Mo_above_the_undisturbed_layer's_highest_heavy_atom_Å": -0.9, "bader_charge_of_the_bound_molecule_e": -1.92, "notes": ["In optB88-vdW the atoms' moments differ much from r²SCAN+rVV10's in the bound precursor.", "In rev-vdW-DF2 the atoms' moments differ much from r²SCAN+rVV10's in the bound precursor."]}, "reactions": [{"sort": "scission of its Mo–Cl bond", "equation": "MoCl₅ → MoCl₄* + Cl*, where the product has changes beyond this equation (1 more Cl parted from the Mo)"}, {"sort": "the reaction of a pose as DFT relaxed it", "equation": "MoCl₅ → its products* (Mo–Cl parted)", "outcome": "A pose that the learned potential had reached from the gas, with springs keeping the precursor whole, reacted as DFT relaxed it. No barrier before that pose was searched for.", "values": [{"quantity": "reaction energy with all the products on the surface, from the layer and the gas apart", "eV": {"r²SCAN+rVV10": -5.2, "optB88-vdW": -4.72, "rev-vdW-DF2": -4.75}, "agreement": "The slab's 3 methods with dispersion agree on the sign, and span 0.48 eV, or 9% of r²SCAN+rVV10's value."}], "states": [{"state": "the products on the surface", "energy_eV": -5.2, "height_of_its_Mo_above_the_undisturbed_layer's_highest_heavy_atom_Å": -0.8, "bonded_neighbours_Å": {"Mo127": "Cl131 2.30, Cl132 2.37, Cl130 2.50, Cl128 2.55, W82 2.64, W77 2.67, W81 3.23"}, "bader_charges_e": {"Mo127": 1.06}, "moments_muB": {"cell": 0.58, "Mo127": 0.6}, "work_function_eV": 4.21, "dipole_e_Å": 0.7}], "positions_Å": {"the products on the surface": "W64 2.27 3.90 12.69; W65 2.13 6.64 12.60; W66 -0.52 8.23 12.62; W73 -5.42 3.27 12.64; W77 -2.86 4.39 12.83; W81 -0.21 2.68 12.84; W82 -0.40 5.47 12.57; Mo127 -1.33 4.85 14.96; Cl128 0.27 6.81 14.66; Cl129 -4.55 3.99 14.80; Cl130 0.90 3.72 14.86; Cl131 -2.59 6.28 16.24; Cl132 -1.58 3.32 16.75"}}], "not_searched": ["No further reaction was searched, since in the learned potential the precursor reacts freely with the face itself."], "note_on_the_rates": "The bound precursor hardly leaves at these temperatures, so its metal is taken up however slowly it then reacts.", "rates": {"celsius": [250, 400, 550], "gas_pressure_Pa": 10, "log10_collisions_with_a_site_per_second": [4.1, 4.1, 4.0], "the_whole_molecule": {"vibrations": "estimated", "entropy_of_adsorption_J_per_mol_K_at_400_C_and_1_bar": -207, "desorption": {"log10_prefactor_per_second_at_400_C": 18.7, "arrhenius_activation_energy_eV_at_400_C": {"r²SCAN+rVV10": 4.71, "rev-vdW-DF2": 4.28, "optB88-vdW": 4.19}, "log10_rate_constant_per_second": {"r²SCAN+rVV10": [-26.7, -16.6, -10.2], "rev-vdW-DF2": [-22.6, -13.4, -7.5], "optB88-vdW": [-21.7, -12.7, -7.0], "spread": [5.0, 3.9, 3.2]}}, "log10_share_of_sites_taken_if_it_did_not_react": {"r²SCAN+rVV10": [0.0, 0.0, 0.0], "rev-vdW-DF2": [0.0, 0.0, 0.0], "optB88-vdW": [0.0, 0.0, 0.0], "spread": [0.0, 0.0, 0.0]}}, "reactions": [{"equation": "MoCl₅ → MoCl₄* + Cl*, where the product has changes beyond this equation (1 more Cl parted from the Mo)"}, {"equation": "MoCl₅ → its products* (Mo–Cl parted)", "note": "No barrier was found on the path to its product, so its rate is an upper limit.", "vibrations": "estimated", "log10_chance_that_a_colliding_molecule_reacts_before_it_leaves": {"r²SCAN+rVV10": [0.0, 0.0, 0.0], "rev-vdW-DF2": [0.0, 0.0, 0.0], "optB88-vdW": [0.0, 0.0, 0.0], "spread": [0.0, 0.0, 0.0]}, "log10_rate_per_site_per_second_if_it_were_the_only_reaction": {"r²SCAN+rVV10": [4.1, 4.1, 4.0], "rev-vdW-DF2": [4.1, 4.1, 4.0], "optB88-vdW": [4.1, 4.1, 4.0], "spread": [0.0, 0.0, 0.0]}}]}}, "run_times": ["annealing of the layer with the learned potential PET-MAD and D3(BJ), 2 runs (126 to 140 atoms): 453 to 486 s each on 16 vCPUs (AMD EPYC).", "search for the precursor's poses on the layer with the learned potential PET-MAD and D3(BJ), 2 runs (132 to 146 atoms): 542 to 830 s each on 16 vCPUs (AMD EPYC, Intel Xeon).", "search for the precursor's reaction in the layer with the learned potential PET-MAD and D3(BJ), 2 runs (132 to 146 atoms): 1,779 to 2,337 s each on 16 vCPUs (Intel Xeon).", "r²SCAN+rVV10 relaxation of a molecule in the DFT code, with the learned potential PET-MAD choosing the steps (6 atoms): 102 s on 8 vCPUs (AMD EPYC).", "r²SCAN+rVV10 single point of a molecule in the DFT code, with a search for lower electronic states (6 atoms): 49 s on 8 vCPUs (AMD EPYC).", "r²SCAN+rVV10 relaxation, with the learned potential PET-MAD choosing the steps, 9 runs (132 to 146 atoms): 323 to 1,432 s each on 32 vCPUs (AMD EPYC, Intel Xeon).", "anneals by molecular dynamics, and relaxations with a learned potential, and not DFT, 5 runs (132 to 146 atoms): 137 to 245 s each on one shared H100.", "r²SCAN+rVV10 single point, with a search for lower electronic states, 8 runs (132 to 146 atoms): 210 to 2,318 s each on 32 vCPUs (AMD EPYC, Intel Xeon).", "r²SCAN+rVV10 relaxation, with the learned potential PET-MAD choosing the steps, 2 runs (126 to 140 atoms): 161 to 190 s each on 16 vCPUs (Intel Xeon).", "r²SCAN+rVV10 single point, with a search for lower electronic states, 2 runs (126 to 140 atoms): 1,065 to 2,268 s each on 16 vCPUs (AMD EPYC, Intel Xeon).", "r²SCAN+rVV10 search for a saddle in the DFT code, with the learned potential PET-MAD choosing the steps, 2 runs (132 to 146 atoms): 1,199 to 1,710 s each on 32 vCPUs (AMD EPYC, Intel Xeon).", "rev-vdW-DF2 single point, with a search for lower electronic states, 4 runs (126 to 146 atoms): 441 to 769 s each on 16 vCPUs (AMD EPYC, Intel Xeon).", "optB88-vdW single point, with a search for lower electronic states, 4 runs (126 to 146 atoms): 535 to 1,592 s each on 16 vCPUs (AMD EPYC, Intel Xeon).", "rev-vdW-DF2 single point of a molecule in the DFT code, with a search for lower electronic states (6 atoms): 35 s on 8 vCPUs (AMD EPYC).", "optB88-vdW single point of a molecule in the DFT code, with a search for lower electronic states (6 atoms): 52 s on 8 vCPUs (AMD EPYC).", "rev-vdW-DF2 single point, with a search for lower electronic states, 6 runs (132 to 146 atoms): 228 to 996 s each on 32 vCPUs (AMD EPYC, Intel Xeon).", "optB88-vdW single point, with a search for lower electronic states, 6 runs (132 to 146 atoms): 192 to 1,126 s each on 32 vCPUs (AMD EPYC, Intel Xeon)."]}